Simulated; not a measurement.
{"formula": "Hf2CoPt", "space_group": "Cmcm", "property": "magnetic moments under pressure", "method": {"name": "r²SCAN, from cells of slightly less and more volume with the shape and atoms relaxed, at 0 K", "program": "dft", "known_error": "In our tests of r²SCAN on three strongly magnetic metals, the net moment's fall with pressure was within 12% of the measured one in two of them, but three times too small in YFe₂, and in 29 crystals whose d ln m/d ln V was 1 or more, another meta-GGA found no magnetic order in half, and typically differed by a factor of two in the rest."}, "notes": ["The values leave out spin–orbit coupling.", "The remaining notes are on the crystal's structure and ground state.", "r²SCAN puts the magnetic metals Cr, Fe and Co too low in energy beside many of their compounds, so one that has been made can seem unstable, most of all where that element is among its competing phases.", "r²SCAN can give a metal moments that are too large, or that the real one lacks, and can choose the wrong order."], "caution": "Some of these results are doubtful; see the notes after them.", "values": {"log_moment_slope_with_log_volume": 1.31, "hydrostatic_bulk_modulus_GPa": 169}, "structure": {"cell": {"a": 3.269, "b": 19.401, "c": 4.411}, "sites": [["Hf", "4c", 0, 0.0551, 0.25], ["Hf", "4c", 0, 0.8102, 0.25], ["Co", "4c", 0, 0.4367, 0.25], ["Pt", "4c", 0, 0.6671, 0.25]], "relaxed_in": "r²SCAN", "starting_structure": "a calculated one from the Alexandria database"}, "ground_state": {"method": "r²SCAN", "program": "dft", "energy_above_hull_meV_per_atom": 50, "magnetic_order": "antiferromagnetic", "kind_of_order_is_decided_in_this_method": false}, "notes_on_the_results": {"notes": ["With 2% less and more volume (steps of 0.02 in ln V), and the shape and atoms relaxed, in the same magnetic order, the pressure changes by +3.52 and −3.23 GPa, which is a bulk modulus of 169 GPa. Each 1% of volume changes a by 0.40%, b by 0.31% and c by 0.29%.", "The integral of the spin density's size, which is 0.50 μB per atom, changes by −2.61% when squeezed and by +2.61% when stretched, so d ln m/d ln V is 1.31.", "Its elastic constants didn't settle whether the structure is mechanically stable, and these results are for it with its symmetry kept.", "The remaining notes are on the crystal's structure and ground state.", "The magnetic order is undecided, since the lowest states are too close to rank with confidence."]}, "run_times": {"this_property": ["r²SCAN relaxation in a fixed cell, 6 runs (16 atoms, 324 k-points, spin-polarised): from 73 s (2 steps) to 2.4 min (4 steps) on 16 vCPUs (Intel Xeon), summing to 12 min."]}}